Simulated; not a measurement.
{"formula": "C2H8FN4O4P", "space_group": "Cc", "property": "orbital make-up of the electronic states", "method": {"name": "r²SCAN+rVV10, with Löwdin's projections of the states", "program": "our DFT code", "known_error": "In our tests on 61 crystals, our DFT code and VASP agreed within 0.05 eV on a centre and 1 point on a share nine times in ten, but another choice of orbitals often changes a share by 10 to 60% of itself, and typically moves a centre by 0.1 eV, or by 0.3 for an early metal's d and 0.7 for a metal's p."}, "notes": ["Our DFT code projects the states on free atoms' orbitals, made orthogonal by Löwdin's method, and our own script averages over energy, so counts and shares are approximate.", "A shell's centre is the mean energy of the middle 80% of its filled states, over all its element's atoms, and its marks are the means around their 10% and 90% points. Its count includes its share of the bonds, so a formally empty shell has one too.", "What a shell has below the lowest energy that is counted, as in the 2s bands of N, O and F, is left out, so its count can be short.", "Energies are from the valence-band top, and states are counted down to −12 eV. A shell may have gaps between its marks, so its centre is a mean and needn't be a level. Weight in a distant band can pull a mark far out, and the centre too.", "The shares of the highest filled and the lowest empty state are means over any states that are degenerate with them. Those within 0.3 eV can differ, since a flatter band nearby can outweigh that state.", "The rest of the states lies in shells that aren't named, such as most elements' outer s, or in no orbital, as between the atoms.", "The remaining notes are on the crystal's structure and ground state.", "In a crystal of molecules, the gap in r²SCAN+rVV10 was typically 35 to 45% narrower than by G₀W₀ in our tests."], "values": {"filled_shells": {"C 2p": {"electrons_per_atom": 1.8, "centre_eV": -5.94, "lower_mark_eV": -9.6, "upper_mark_eV": -3.7}, "H 1s": {"electrons_per_atom": 0.5, "centre_eV": -7.35, "lower_mark_eV": -9.9, "upper_mark_eV": -5.2}, "P 3p": {"electrons_per_atom": 1.1, "centre_eV": -5.21, "lower_mark_eV": -8.1, "upper_mark_eV": -2.1}, "O 2p": {"electrons_per_atom": 4.9, "centre_eV": -2.61, "lower_mark_eV": -6.8, "upper_mark_eV": -0.5}, "N 2p": {"electrons_per_atom": 4.1, "centre_eV": -4.87, "lower_mark_eV": -9.6, "upper_mark_eV": -0.2}, "F 2p": {"electrons_per_atom": 5.5, "centre_eV": -5.2, "lower_mark_eV": -8.0, "upper_mark_eV": -2.8}}, "shares_within_0.3_eV_of_the_valence_band_top_percent": {"N 2p": 80, "O 2p": 19, "the rest": 1}, "shares_within_0.3_eV_of_the_conduction_band_bottom_percent": {"C 2p": 52, "N 2p": 31, "O 2p": 9, "H 1s": 1, "the rest": 7}, "shares_of_the_highest_filled_state_percent": {"N 2p": 86, "O 2p": 12, "F 2p": 1, "the rest": 1}, "shares_of_the_lowest_empty_state_percent": {"C 2p": 50, "N 2p": 31, "O 2p": 9, "H 1s": 1, "the rest": 9}}, "structure": {"cell": {"a": 6.613, "b": 6.873, "c": 15.963, "beta": 98.7}, "sites": [["C", "4a", 0, 0.0337, 0], ["C", "4a", 0.2485, 0.4425, 0.0896], ["H", "4a", 0.068, 0.0844, 0.6174], ["H", "4a", 0.0854, 0.3317, 0.1736], ["H", "4a", 0.2443, 0.0647, 0.9372], ["H", "4a", 0.2128, 0.4055, 0.446], ["H", "4a", 0.3068, 0.0113, 0.5401], ["H", "4a", 0.3514, 0.2934, 0.2007], ["H", "4a", 0.4092, 0.3526, 0.3842], ["H", "4a", 0.4786, 0.043, 0.3213], ["P", "4a", 0.289, 0.2106, 0.7728], ["O", "4a", 0.0919, 0.2797, 0.7979], ["O", "4a", 0.1003, 0.4943, 0.5407], ["O", "4a", 0.2916, 0.1417, 0.6845], ["O", "4a", 0.3898, 0.0625, 0.8417], ["N", "4a", 0.1963, 0.0342, 0.9931], ["N", "4a", 0.2302, 0.3457, 0.1605], ["N", "4a", 0.3616, 0.4031, 0.4375], ["N", "4a", 0.4479, 0.4656, 0.0736], ["F", "4a", 0.4479, 0.3832, 0.7876]], "relaxed_in": "r²SCAN+rVV10", "starting_structure": "a measured one from the Crystallography Open Database"}, "ground_state": {"method": "r²SCAN+rVV10", "program": "our DFT code", "energy_above_hull_meV_per_atom": 28, "magnetic_order": "none"}, "run_times": {"this_property": ["Our DFT code, r²SCAN+rVV10 single point with density of states (40 atoms, 108 k-points, 576-point k-mesh for the density of states): 97 s on 16 vCPUs (AMD EPYC)."]}}